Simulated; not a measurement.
{"formula": "Ti3Rh4In", "space_group": "R-3m", "property": "relaxed structure and formation energy", "method": {"name": "r²SCAN", "program": "dft", "known_error": "On alloys and other crystals with few anions or none in our tests, it missed measured formation enthalpies by 0.05 eV per atom and volumes by 1.5% on average. Its competing phases and elements may have used any of our builds. Put on one zero, their energies agreed within 0.13 meV per atom in nine of ten, but about one magnetic run in fifty ended in another state."}, "notes": ["A learned potential took the relaxation's first steps, and DFT finished it. No distortion of lower symmetry was looked for, except any that an order of spins or orbitals brings, so the crystal may be unstable against one.", "The hull is built from a list of measured and predicted phases of these elements, in the same method. Most of those were relaxed by a learned potential and then loosely by DFT, which in a few left the potential's cell as it was.", "In our tests the cohesive energies of 22 transition metals missed by 0.4 eV per atom on average, and a compound carries its elements' errors in proportion.", "The states at the Fermi level are averaged over about 0.1 eV.", "A label such as Ti1 counts that element's sites, in the structure's order.", "The formation energy is relative to ω-Ti (lower in r²SCAN than its usual form), fcc Rh and tetragonal In.", "Our list of phases has no other structure of this formula, so none was compared."], "structure": {"cell": {"a": 4.369, "c": 22.342}, "sites": [["Ti", "3a", 0, 0, 0], ["Ti", "6c", 0, 0, 0.2481], ["Rh", "6c", 0, 0, 0.1095], ["Rh", "6c", 0, 0, 0.3685], ["In", "3b", 0, 0, 0.5]], "relaxed_in": "r²SCAN", "before_relaxation": {"source": "a guess, made by putting other elements into another crystal's structure, and relaxing or resizing it with learned potentials", "space_group": "R-3m", "cell": {"a": 4.41, "c": 22.017}, "sites": [["Ti", "3a", 0, 0, 0], ["Ti", "6c", 0, 0, 0.247], ["Rh", "6c", 0, 0, 0.1108], ["Rh", "6c", 0, 0, 0.3681], ["In", "3b", 0, 0, 0.5]]}}, "values": {"formation_energy_eV_per_atom": -0.792, "energy_above_hull_meV_per_atom": 3, "cohesive_energy_eV_per_atom": 5.57, "band_gap_eV": 0.0, "states_at_fermi_level_per_eV_per_atom": 0.64, "unenhanced_sommerfeld_coefficient_mJ_per_K2_per_mol_of_atoms": 1.52, "density_g_per_cm3": 9.04, "volume_Å3_per_atom": 15.39, "magnetic_order": "none", "dimensions_of_bonding": 3, "is_polar": false, "nearest_neighbours_Å": {"Ti–Rh": 2.45, "Rh–In": 2.83}, "neighbours": {"Ti1": "8 Rh (2 at 2.45 and 6 at 2.64 Å) and 6 Ti at 3.16 Å", "Ti2": "8 Rh (7 at 2.58 to 2.76 and 1 at 3.10 Å), 3 In at 3.11 Å and 3 Ti at 3.16 Å", "Rh1": "5 Ti (1 at 2.45, 3 at 2.58 and 1 at 3.10 Å), 3 In at 2.83 Å and 3 Rh at 3.02 Å", "Rh2": "7 Ti (3 at 2.64, 1 at 2.69 and 3 at 2.76 Å), 1 In at 2.94 Å and 6 Rh (3 at 2.97 and 3 at 3.02 Å)", "In": "8 Rh (6 at 2.83 and 2 at 2.94 Å) and 6 Ti at 3.11 Å"}, "lowest_mixture_of_other_formulas": [{"formula": "Ti9Rh11", "space_group": "I4/m", "share_of_atoms": 0.556, "formation_energy_eV_per_atom": -0.842, "structure_is_from": "our own calculations"}, {"formula": "Ti2Rh3In2", "space_group": "R-3m", "share_of_atoms": 0.389, "formation_energy_eV_per_atom": -0.731, "structure_is_from": "Alexandria"}, {"formula": "Rh2TiIn", "space_group": "I4/mmm", "share_of_atoms": 0.056, "formation_energy_eV_per_atom": -0.773, "structure_is_from": "OQMD"}], "energy_above_that_mixture_meV_per_atom": 3}, "notes_on_the_results": {"notes": ["The relaxed crystal is itself among the listed phases, one built by analogy with a form of Rh₄Zn₃In.", "No lower state came from starting with parallel or opposed spins."]}, "run_times": {"relaxation_and_ground_state": ["The learned potential PET-MAD, first guess at the structure, which DFT may not use (8 atoms): 9 s on 4 vCPUs (AMD EPYC).", "r²SCAN single point, 9 runs: from 9 s (8 atoms, 256 k-points, light settings) to 27 s (16 atoms, 128 k-points, spin-polarised, light settings) on 4 vCPUs (AMD EPYC), summing to 2.4 min.", "r²SCAN single point, 2 runs (16 atoms, 128 k-points, spin-polarised, light settings): 8 to 18 s each on 16 vCPUs (AMD EPYC).", "r²SCAN relaxation (8 atoms, 338 k-points, 6 steps): 13 s on 4 vCPUs (AMD EPYC).", "r²SCAN single point with band energies (8 atoms, 392 k-points, bands at 180 k-points): 21 s on 4 vCPUs (AMD EPYC).", "Together these used 19 vCPU-minutes."]}}